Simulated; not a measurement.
{"formula": "BaGeO3", "space_group": "P2_12_12_1", "property": "core-level shift in X-ray photoemission", "of": {"line": "Ge 3d", "reference": "germanium, in space group 227"}, "method": {"name": "r²SCAN without spin–orbit coupling, with a core electron taken out of one atom in a supercell of 80 atoms, and the valence electrons relaxed (ΔSCF). Our own script subtracts the reference crystal's result", "program": "VASP 6.6.1, with our DFT code and pydefect 0.10.1 for a charged supercell's images", "known_error": "In our tests on 16 lines of oxides with a gap, 11 shifts were 0.4 to 1.5 eV above the measured ones, by 1.1 on average, and the others, which were Ti's and those of the narrow-gap Bi₂O₂Se, were up to 0.8 below them."}, "notes": ["The hole leaves the supercell charged. The screening part includes a correction of +0.59 eV for its periodic images, with the electrons' permittivity of 3.1 that our DFT code gives in r²SCAN.", "Where Ge is bonded to oxygen or fluorine, as here, its line is less sure than usual. In our tests on oxides, a second code's shifts differed from VASP's by 0.3 to 0.5 eV.", "Counted from the valence band's top, as the known error's measurements of such crystals are too, a shift tells as much of that top as of the atom's charge. Counted from the Fermi level, as most spectra are, the line would lie higher by up to that top's real distance from the conduction band. The top is r²SCAN's, whose error differs between kinds of state, so a small shift between two crystals with unlike tops may be the functional's.", "The reference is counted from its valence band's top, so the shift is higher than it would be from its Fermi level, by up to its gap. The reference's hole is corrected for its periodic images, and that is subtracted with it.", "A positive shift is a higher binding energy than the reference's. The initial-state part is from the level's depth in the ground state, and the screening part is positive where the hole is screened less well than in the reference. Satellites, vibrations and surfaces are left out.", "The level's depth is from the crystal's own cell, and the screening part from two runs of the supercell with the same settings, with the hole and without. There the hole's atom is a species of its own, and the others may have softer PAW files.", "The reference was calculated at its measured structure.", "The remaining notes are on the crystal's structure and ground state.", "A real form can lie above another if it is made at high pressure or temperature. DFT can also misrank two forms, as r²SCAN puts rutile above anatase, and hcp Co above bcc.", "The gap in r²SCAN is typically 20 to 30% too narrow, by our tests."], "values": {"binding_energy_from_the_valence_band_top_eV": 28.2, "binding_energy_shift_eV": -1.16, "initial_state_part_eV": -2.46, "screening_part_eV": 1.3, "counted_from": "the valence band's top", "reference_counted_from": "the valence band's top"}, "structure": {"cell": {"a": 4.625, "b": 5.733, "c": 12.88}, "sites": [["Ba", "4a", 0.2239, 0.1832, 0.3606], ["Ge", "4a", 0.1745, 0.8072, 0.5761], ["O", "4a", 0.2096, 0.2864, 0.9491], ["O", "4a", 0.2371, 0.1025, 0.5884], ["O", "4a", 0.2446, 0.6154, 0.6757]], "relaxed_in": "r²SCAN", "starting_structure": "a calculated one from the Materials Project"}, "ground_state": {"method": "r²SCAN", "program": "our DFT code", "energy_above_hull_meV_per_atom": 15, "magnetic_order": "none"}, "notes_on_the_results": {"notes": ["The remaining notes are on the crystal's structure and ground state.", "The crystal lies 15 meV per atom above another structure of this formula, one from OQMD in space group C2/c."]}, "run_times": {"this_property": ["Our DFT code, r²SCAN DFPT permittivity and Born charges with their ground state (20 atoms, 24 k-points, 6×6×6 k-mesh for the field's response in a reduced basis): 5.8 min on 16 vCPUs (AMD EPYC).", "Our DFT code, r²SCAN DFPT permittivity and Born charges with their ground state (2 atoms, 9×9×9 k-mesh, 12×12×12 non-uniform k-mesh for the field's response in a reduced basis): 34 s on 4 vCPUs (Intel Xeon).", "pydefect, image-charge correction, 2 runs: 2 to 3 s each on 4 vCPUs (AMD EPYC).", "Its runs, timed or not, include those on its reference."]}}